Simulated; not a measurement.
{"formula": "Y2SnTe", "space_group": "P4/mmm", "property": "Mössbauer parameters", "of": {"nucleus": "119Sn"}, "method": {"name": "r²SCAN+rVV10", "program": "dft", "known_error": "In our tests its isomer shifts missed 27 measured ones by 0.12 mm/s on average, and its splittings were typically a quarter off, and too large for tin(II)."}, "notes": ["The parameters are for atoms at rest. Velocities are for the γ ray of 23.87 keV. The splitting has the sign of eQVzz, for the excited level's tabulated quadrupole moment Q of −132 mb (Stone, IAEA, INDC(NDS)-0833, 2021).", "The isomer shift is against CaSnO₃ or SnO₂, from the density at the nucleus by a straight line that is fitted to the measured shifts of 27 sites. How well it ranks similar crystals hasn't been tested.", "Spin–orbit coupling is left out, which can move the gradients at and beside Sn and Te. In our tests it moved some heavy elements' by next to nothing, and Bi's in Bi₂Se₃ by over half."], "values": {"sites": {"Sn": {"isomer_shift_mm_per_s": 1.9, "quadrupole_splitting_mm_per_s": 0.13, "Vzz_1e21_V_per_m2": -1.57, "asymmetry": 0, "Vzz_axis": "along c (towards a neighbouring Y)"}}}, "structure": {"cell": {"a": 4.374, "c": 6.158}, "sites": [["Y", "1a", 0, 0, 0], ["Y", "1d", 0.5, 0.5, 0.5], ["Sn", "1b", 0, 0, 0.5], ["Te", "1c", 0.5, 0.5, 0]], "relaxed_in": "r²SCAN+rVV10", "starting_structure": "a calculated one, made by putting other elements into a structure from the Materials Project or the Crystallography Open Database and relaxing it with the learned potential PET-OMat"}, "ground_state": {"method": "r²SCAN+rVV10", "program": "dft", "energy_above_hull_meV_per_atom": 19, "magnetic_order": "none"}, "notes_on_the_results": {"notes": ["By Löwdin's projections, Sn's valence shell holds 1.41 s and 3.33 p electrons, of which the p orbital along the axis of Vzz holds 1.14 electrons, and the two across it 1.10 each on average. These counts move charge from anions to cations, so they compare only between sites with like neighbours, and to about 0.03 electron. In our tests an imbalance of under 0.2 electron followed the gradient poorly. In a few test crystals an s electron was worth about +3.6 mm/s of shift, and a p electron −0.4.", "The remaining notes are on the crystal's structure and ground state.", "The crystal lies 19 meV per atom above another structure of this formula, one from Alexandria in space group I4_1/amd."]}, "run_times": {"this_property": ["r²SCAN+rVV10 single point with electric field gradients, 2 runs (4 atoms): 11 s (8,424 k-points) and 18 s (3,380 k-points) on 16 vCPUs (Intel Xeon).", "r²SCAN+rVV10 single point (4 atoms, 1,792 k-points): 19 s on 4 vCPUs (Intel Xeon).", "Together these used 9.0 vCPU-minutes."]}}